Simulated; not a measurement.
{"formula": "La2Rh3Au4", "space_group": "Fmmm", "property": "dilute substitutional solute", "of": {"solute": "Si"}, "method": {"name": "r²SCAN supercell, relaxed in a fixed cell and corrected for its strain", "program": "dft", "known_error": "In pure non-magnetic metals, plain r²SCAN missed 22 measured heats of solution by 0.13 eV on average and up to 0.5, 32 changes of volume by 0.6 Å³ and up to 3.8, with transition metals' the worst, and 18 bindings with a vacancy by 0.07 eV and up to 0.2, and all three heats at saturation were 0.3 to 0.7 eV too high; no compound was checked; no magnet was checked in this functional."}, "notes": ["One atom of Si took the place of one of Rh or Au or La in a ferromagnetic supercell of 54 atoms that repeats every 9.3 Å, and the atoms were relaxed in the fixed cell. Each of four unlike sites was calculated.", "An element's sites are numbered in the order in which the structure lists them.", "The values leave out spin–orbit coupling.", "The remaining notes are on the crystal's structure and ground state.", "The magnetic orders were compared without spin–orbit coupling, which is strong on Rh, and can change which is lowest.", "r²SCAN can give a metal moments that are too large, or that the real one lacks, and can choose the wrong order."], "caution": "Some of these results are doubtful; see the notes after them.", "structure": {"cell": {"a": 5.435, "b": 9.311, "c": 13.928}, "sites": [["La", "8i", 0, 0, 0.3745], ["Rh", "4a", 0, 0, 0], ["Rh", "8e", 0.25, 0.25, 0], ["Au", "16m", 0, 0.1625, 0.1686]], "relaxed_in": "r²SCAN", "starting_structure": "a guess, made by putting other elements into another crystal's structure, and relaxing or resizing it with learned potentials"}, "values": {"heat_of_solution_from_its_element_eV": null, "heat_of_solution_at_saturation_eV": null, "change_of_volume_Å3_per_solute_atom": null}, "ground_state": {"method": "r²SCAN", "program": "dft", "energy_above_hull_meV_per_atom": 0, "magnetic_order": "ferromagnetic", "kind_of_order_is_decided_in_this_method": false}, "notes_on_the_results": {"notes": ["With the Si on Rh2, a check fails. It changes the moments of atoms over 5.0 Å away by up to 0.4 μB, so the supercell has left the crystal's magnetic state. With the Si on Rh1, a check fails. It changes the moments of atoms over 5.2 Å away by up to 0.3 μB, so the supercell has left the crystal's magnetic state. So the numbers below are only as calculated, and none counts as a value.", "Its heat of solution on Rh2 is −1.41 eV, counted from Si (space group Fd-3m), so dissolving it gives off heat. That is for the growth of the host that favours the solute most, with a chemical potential, counted from the element at 0 K, of −0.08 eV for Rh, in equilibrium with solid LaAu₃ from our own calculations and solid LaRh₂ from the Materials Project. The heat would be −1.30 eV on Rh1, −0.77 eV on Au and 1.45 eV on La, in the growth that favours each. So those differences needn't be site preferences. The Si prefers the site of Rh2 to that of Au by 0.65 eV where the host is grown poorest in Rh or Au or La. At saturation the heat on Rh2 is 0.84 eV, with chemical potentials, counted from the elements at 0 K, of −2.25 eV for Si and −0.08 eV for Rh, in equilibrium with solid La₂Rh₁₂Si₇ from Alexandria, solid LaAu₃ from our own calculations and solid LaRh₂ from the Materials Project. That heat depends on how stable solid La₂Rh₁₂Si₇ and solid LaAu₃ really are, for which only a predicted structure was used. The higher the heat at saturation, the less dissolves.", "With the Si on Rh2, relaxing moves the nearest atoms: 4 Rh by 0.26 Å inwards on average; 4 Au by 0.01 Å outwards; 4 La by 0.12 Å outwards. The Si stays on the site, and as nearest neighbours has 4 Rh at 2.44 Å, 4 Au at 2.85 Å and 4 La at 3.33 Å. By the cell's stress and the host's bulk modulus, each atom of Si would shrink the crystal by 2.9 Å³, or 15% of a mean atom's volume. The Si has next to no moment. It changes the crystal's net moment by −4.68 μB.", "On Au the Si would change the volume by +0.6 Å³, ends 0.63 Å off the site, and has 3 Rh at 2.31 to 2.36 Å. On La it would change the volume by −3.4 Å³, ends 1.14 Å off the site, and has 3 Rh at 2.35 to 2.45 Å and 2 Au at 2.54 Å.", "No site between the atoms was calculated. Each cell was relaxed again after the Si had been pushed 0.3 Å off its place, so that no symmetry could hold it. That lowered the cell's energy by 0.66 eV for the lone Si on La, and the results above are for that form. A lower form may still have been missed. Zero-point motion and the entropy of vibrations are left out.", "The remaining notes are on the crystal's structure and ground state.", "The magnetic order is undecided, since the lowest states are too close to rank with confidence."]}, "run_times": {"this_property": ["Choice of a supercell: 2 s on 16 vCPUs (Intel Xeon).", "r²SCAN single point, 7 runs (spin-polarised): from 77 s (9 atoms, 960 k-points) to 15 min (54 atoms, 160 k-points) on 16 vCPUs, summing to 36 min.", "r²SCAN single point (54 atoms, 160 k-points, spin-polarised): 5.1 min on 32 vCPUs (AMD EPYC).", "r²SCAN relaxation in a fixed cell, 13 runs (54 atoms, 3×3×3 k-mesh, spin-polarised): from 74 s (4 steps) to 8.6 min (6 steps) on 16 vCPUs, summing to 66 min.", "Together these used 30 vCPU-hours.", "Its runs, timed or not, include those on the perfect crystal, but not any shared ones behind its elements' energies and its competing phases."]}}